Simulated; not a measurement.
{"formula": "YNi6Si4", "space_group": "P-6m2", "property": "surface energy and work function", "of": {"face": "(2 0 -2 1)", "terminations": ["NiSi, with Ni at 0.42 Å beneath it as cut", "Si, with Ni2Si2 at 0.45 Å beneath it as cut"]}, "method": {"name": "r²SCAN on a slab", "program": "dft", "known_error": "In our r²SCAN tests, work functions were 0.2 eV too low on average and up to 0.7 (37 faces of 16 crystals), and five elements' mean surface energies within 21% of measurement; compounds' are untested."}, "notes": ["The slab has no spin, so any moment that Ni would take up at the face is left out.", "The surface stress is rough: in our test on one face of a metal, it went from 0.8 to 1.9 N/m with the mesh and the thickness.", "The cut breaks 19.7 Ni–Si (2.28 to 2.39 Å), 16.4 Ni–Ni (2.52 to 2.72 Å), 11.5 Y–Ni (2.97 to 3.30 Å), 4.9 Y–Si (2.90 Å) and 1.6 Y–Y (3.68 Å) bonds per nm², for the two new faces together.", "The slab's two sides differ, so its energy and stress are their means, and any pair of numbers is in the order of the terminations.", "The slab is bare and stoichiometric. A learned potential (PET-OMat) chose its cut and starting positions, from which r²SCAN relaxed it, with its middle held. A reconstruction may have been missed, and no other thickness was tried."], "values": {"mean_surface_energy_J_per_m2": 1.71, "work_function_eV": [4.52, 4.41], "mean_tensile_surface_stress_averaged_over_directions_N_per_m": 2.0, "outer_atoms_move_out_from_slab_middle_A": [{"Si": -0.09, "Ni": -0.21}, {"Si": -0.02}]}, "structure": {"cell": {"a": 6.552, "c": 3.681}, "sites": [["Y", "1a", 0, 0, 0], ["Ni", "3j", 0.5352, 0.4648, 0], ["Ni", "3k", 0.2049, 0.7951, 0.5], ["Si", "1c", "1/3", "2/3", 0], ["Si", "3k", 0.8028, 0.1972, 0.5]], "relaxed_in": "r²SCAN", "starting_structure": "a calculated one from the Alexandria database", "slab": {"atoms": 55, "thickness_A": 11.2, "surface_cell": {"a": 6.55, "b": 9.85, "gamma": 70.6}}}, "ground_state": {"method": "r²SCAN", "program": "dft", "energy_above_hull_meV_per_atom": 4, "magnetic_order": "none"}, "run_times": {"this_property": ["The learned potential PET-OMat, first guess at the structure, which DFT may not use (11 atoms): 12 s on 4 vCPUs (Intel Xeon).", "The learned potential PET-OMat, screening and relaxations of candidate slabs, 3 runs (at most 112 atoms): from 22 s (1 face) to 2.9 min (11 faces) on 16 vCPUs, summing to 4.5 min.", "r²SCAN relaxation in a fixed cell (55 atoms, 36 k-points, cell with vacuum, 5 steps): 1.8 min on 16 vCPUs (AMD EPYC).", "r²SCAN single point (55 atoms, 81 k-points, cell with vacuum): 2.5 min on 16 vCPUs (AMD EPYC).", "r²SCAN single point, 2 runs (11 atoms): 23 s (1,458 k-points) and 6.9 min (2,349 k-points) on 4 vCPUs.", "r²SCAN relaxation in a fixed cell, 3 runs (cell with vacuum): from 33 s (33 atoms, 36 k-points, 4 steps) to 59 s (44 atoms, 30 k-points, 5 steps) on 16 vCPUs (Intel Xeon), summing to 2.2 min.", "r²SCAN single point, 4 runs: from 35 s (33 atoms, 81 k-points, cell with vacuum) to 1.8 min (22 atoms, 900 k-points) on 16 vCPUs (Intel Xeon), summing to 4.8 min.", "r²SCAN single point (11 atoms, 1,620 k-points): 3.2 min on 4 vCPUs (Intel Xeon).", "Together these used 4.9 vCPU-hours.", "These runs were for 4 cuts of its faces together."]}}